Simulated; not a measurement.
{"material": "amorphous Zr₅₉Y₂₁Ti₂₀ oxide", "nominal_atomic_percent": {"O": 65.46, "Ti": 6.91, "Y": 7.25, "Zr": 20.38}, "how_its_cells_were_made": "The learned potential PET-MAD-S 1.6 cooled 6 melts of about 101 atoms (starting temperature 3000 to 4300 K) at 75 to 190 K/ps, with its pressure corrected to DFT's, to 45% of their starting temperature, and then to 300 K in a few ps. VASP, in r²SCAN+rVV10 without spin, then relaxed each glass's atoms and volume at 0 K. Springs kept the hot anions from pairing. So fast a quench leaves more disorder than a real glass has, and the composition may really crystallise or unmix.", "cell": "Number 5 of 6. One cell's values scatter about the glass's.", "atoms_in_the_cell": {"O": 65, "Ti": 7, "Y": 6, "Zr": 21}, "structure": {"method": "A learned potential's quench, last relaxed in r²SCAN+rVV10 by our DFT code.", "cubic_cell_side_angstrom": 10.672, "positions_angstrom": {"O": [[8.1, 9.82, 7.83], [4.61, 1.93, 3.24], [10.07, 3.55, 9.85], [5.55, 9.25, 6.71], [4.44, 6.41, 10.66], [6.24, 6.75, 8.55], [6.19, 3.74, 4.0], [0.73, 5.1, 4.38], [3.09, 4.12, 4.21], [8.55, 8.45, 10.03], [3.46, 7.43, 6.6], [5.11, 8.97, 0.36], [2.38, 2.77, 1.13], [1.64, 4.32, 6.86], [10.55, 3.1, 1.72], [4.88, 4.36, 9.3], [9.77, 2.85, 4.31], [7.47, 4.52, 8.6], [3.36, 10.62, 1.77], [10.41, 5.56, 1.34], [0.12, 8.26, 0.75], [9.69, 0.07, 3.74], [6.07, 6.73, 5.36], [10.49, 6.32, 8.96], [1.98, 0.17, 10.24], [3.06, 1.73, 5.7], [7.02, 3.64, 0.15], [2.43, 9.98, 7.31], [8.67, 6.36, 7.27], [4.57, 10.38, 8.88], [2.57, 5.34, 1.68], [8.95, 7.25, 3.27], [9.56, 3.43, 7.23], [1.84, 2.09, 8.67], [5.32, 4.79, 1.73], [0.94, 7.05, 6.25], [4.52, 2.19, 7.87], [0.29, 9.11, 8.2], [2.32, 4.55, 9.77], [10.22, 0.83, 9.33], [7.05, 9.58, 4.03], [8.36, 1.29, 6.25], [4.9, 2.28, 0.12], [2.57, 8.03, 1.13], [6.97, 7.05, 1.28], [8.46, 2.03, 1.22], [6.32, 0.42, 1.17], [7.69, 1.74, 3.47], [8.07, 5.06, 5.17], [8.06, 4.36, 2.37], [1.5, 9.93, 3.31], [3.27, 6.9, 4.0], [5.83, 1.09, 5.8], [8.54, 5.66, 10.44], [3.85, 10.02, 4.9], [0.19, 0.98, 6.95], [6.45, 3.5, 6.63], [8.96, 8.66, 5.58], [8.42, 9.31, 1.79], [7.75, 1.54, 8.99], [5.32, 7.89, 3.07], [10.6, 0.63, 1.22], [1.41, 2.1, 3.6], [2.45, 7.6, 8.97], [4.17, 4.71, 6.5]], "Ti": [[1.8, 8.17, 7.41], [9.39, 4.91, 8.71], [8.85, 9.16, 3.79], [1.16, 0.24, 8.38], [9.28, 1.7, 7.8], [9.57, 1.66, 2.83], [9.03, 4.05, 0.91]], "Y": [[1.38, 6.45, 10.6], [6.81, 5.86, 3.37], [9.78, 6.42, 5.19], [0.84, 2.66, 5.7], [4.61, 8.11, 8.97], [8.58, 0.12, 10.65]], "Zr": [[3.82, 4.08, 0.47], [6.73, 5.56, 6.86], [4.26, 0.33, 6.87], [6.42, 9.15, 1.89], [2.54, 5.69, 5.5], [0.83, 2.12, 10.66], [6.25, 2.85, 8.86], [2.94, 0.69, 3.65], [6.43, 2.61, 2.04], [3.08, 3.7, 8.1], [7.26, 10.22, 6.07], [4.6, 8.16, 5.06], [7.89, 2.99, 5.1], [9.12, 7.26, 1.09], [3.9, 6.94, 1.92], [9.16, 8.18, 8.2], [4.4, 0.3, 0.12], [1.4, 9.73, 1.39], [6.42, 5.64, 10.35], [4.65, 3.05, 5.14], [1.4, 4.04, 2.8]]}}, "density": {"method": "The volume that VASP's r²SCAN+rVV10 gave after the learned potential's quench.", "known_error": "It was 4% from the measured density (root mean square) in 45 oxide glasses and dense films.", "g_per_cm3": 5.22}, "thermal_conductivity": {"method": "Calculated by the harmonic theory of Allen and Feldman, in r²SCAN+rVV10 without spin, by our plane-wave PAW DFT code. That relaxed the cell's atoms again at its volume, to 0.003 eV/Å, and found its force constants by perturbation theory, at 500 eV and Γ. They were interpolated to 4×4×4 wavevectors, with the long-ranged forces of the Born charges. A mode's diffusivity sums its couplings to the others by the heat flux, and we gave that sum's delta function a Gaussian's standard deviation of 1.2 meV, which is four spacings of the lower half of the modes. The modes have Bose–Einstein statistics, and the structure is frozen at every temperature. Anharmonicity, the long free paths of sound waves, any electrons' heat and a film's interfaces are left out.", "known_error": "It usually reads low, and it failed its check on films. For about 55 bulk oxide glasses at room temperature, it gave a median 0.8 of the measured value, and 0.65 to 1.1 for eight in ten. About a quarter of those were measured as diffusivities, which we multiplied by our own heat capacities. For 19 oxide and nitride films the median was 0.8 too, but that range was 0.5 to 1.6, and it predicted the changes between one laboratory's films no better than assuming none. In–Zn and In–Ga–Zn oxides read 0.45 to 0.75, and no oxide of Hf or Zr could be checked. Other temperatures are nearly unchecked, and the cold values can be much lower still, as Si₃N₄'s was at 100 K.", "at_300_k_w_per_m_k": 1.05, "along_x_y_and_z_at_300_k_w_per_m_k": [1.03, 1.1, 1.02], "by_temperature_w_per_m_k": {"100 K": 0.497, "150 K": 0.715, "200 K": 0.869, "250 K": 0.976, "300 K": 1.05, "400 K": 1.14, "500 K": 1.19, "600 K": 1.22}}, "dielectric_response": {"method": "Perturbation theory in r²SCAN+rVV10 by our DFT code, on a shifted 2×2×2 mesh, with the ions' part from the harmonic modes at Γ. One soft mode can dominate that part in a cell.", "known_error": "These weren't themselves checked against measurements. In 356 oxide cells both constants were a median 2% above those of a method in VASP, whose static constant erred by about 25% against measured oxides. That one was 1.6 to 1.8 times too high for five of nine films with much La or Zr, and only 0.4 to 0.6 of the four highest measured constants, those of Nb₂O₅, SrTa₂O₆, LaLuO₃ and a bismuth borate.", "electronic_dielectric_constant": 4.78, "static_dielectric_constant": 26.7, "mean_born_charges_e": {"O": -2.55, "Ti": 4.8, "Y": 4.08, "Zr": 5.12}}, "notes_on_the_results": {"remarks": ["1 of the 6 melts showed Bragg peaks at first, and ended amorphous only when cooled again, faster."]}, "run_times": ["r²SCAN+rVV10 relaxation, perturbation theory with a field and Allen–Feldman sums in our DFT code (99 atoms): 514 s on 16 vCPUs (AMD EPYC)."]}